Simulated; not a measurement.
{"formula": "BiIn3Te4", "space_group": "Immm", "property": "orbital make-up of the electronic states", "method": {"name": "r²SCAN+rVV10, with Löwdin's projections of the states", "program": "our DFT code", "known_error": "In our tests on 61 crystals, our DFT code and VASP agreed within 0.05 eV on a centre and 1 point on a share nine times in ten, but another choice of orbitals often changes a share by 10 to 60% of itself, and typically moves a centre by 0.1 eV, or by 0.3 for an early metal's d and 0.7 for a metal's p."}, "notes": ["Our DFT code projects the states on free atoms' orbitals, made orthogonal by Löwdin's method, and our own script averages over energy, so counts and shares are approximate.", "A shell's centre is the mean energy of the middle 80% of its filled states, over all its element's atoms, and its marks are the means around their 10% and 90% points. Its count includes its share of the bonds, so a formally empty shell has one too.", "Energies are from the Fermi level, and states are counted down to −17 eV. A shell may have gaps between its marks, so its centre is a mean and needn't be a level. Weight in a distant band can pull a mark far out, and the centre too.", "Densities of states are of both spins, and are converged to about 5%, except beside narrow peaks and in dips. Those at the Fermi level are averaged over about 0.1 eV, so beside a steep edge they take in its tail.", "The rest of the states lies in shells that aren't named, such as most elements' outer s, or in no orbital, as between the atoms.", "These states are calculated without spin–orbit coupling, which would split Bi 6p, In 5p and Te 5p."], "structure": {"cell": {"a": 6.269, "b": 6.312, "c": 12.525}, "sites": [["Bi", "2a", 0, 0, 0], ["In", "2c", 0.5, 0.5, 0], ["In", "4j", 0.5, 0, 0.2508], ["Te", "2b", 0, 0.5, 0.5], ["Te", "2d", 0.5, 0, 0.5], ["Te", "4i", 0, 0, 0.2506]], "relaxed_in": "r²SCAN+rVV10", "starting_structure": "a calculated one from the Alexandria database"}, "values": {"filled_shells": {"Bi 6s": {"electrons_per_atom": 1.9, "centre_eV": -11.16, "lower_mark_eV": -13.2, "upper_mark_eV": -5.5}, "Bi 6p": {"electrons_per_atom": 2.7, "centre_eV": -3.6, "lower_mark_eV": null, "upper_mark_eV": -0.6}, "In 5s": {"electrons_per_atom": 1.5, "centre_eV": -4.57, "lower_mark_eV": -8.0, "upper_mark_eV": -0.5}, "In 5p": {"electrons_per_atom": 1.5, "centre_eV": null, "lower_mark_eV": null, "upper_mark_eV": -1.3}, "Te 5s": {"electrons_per_atom": 1.7, "centre_eV": -11.57, "lower_mark_eV": -12.8, "upper_mark_eV": -7.7}, "Te 5p": {"electrons_per_atom": 4.3, "centre_eV": -3.21, "lower_mark_eV": -5.9, "upper_mark_eV": -1.3}}, "states_at_the_fermi_level_per_eV_per_atom": 0.59, "mean_states_per_eV_per_atom_in_ranges_from_the_fermi_level": {"−1.5 to 0 eV": 0.3, "−0.3 to 0 eV": 0.45, "0 to 0.3 eV": 0.55, "0 to 1.5 eV": 0.35}, "shares_at_the_fermi_level_percent": {"Te 5p": 40, "In 5s": 28, "Bi 6p": 14, "In 5p": 11, "Te 5s": 3, "Bi 6s": 1, "the rest": 3}, "states_at_the_fermi_level_per_eV_per_atom_of_its_element": {"Bi 6s": 0.025, "Bi 6p": 0.67, "In 5s": 0.44, "In 5p": 0.18, "Te 5s": 0.036, "Te 5p": 0.48}}, "ground_state": {"method": "r²SCAN+rVV10", "program": "our DFT code", "energy_above_hull_meV_per_atom": 66, "magnetic_order": "none"}, "notes_on_the_results": {"notes": ["Part of In 5p lies far down, among the s bands, which pull its lower mark down to −12.1 eV, and can pull its centre too, which comes out at −4.84 eV, so neither is given as a value.", "Part of Bi 6p lies far down, among the s bands, which pull its lower mark down to −8.7 eV, so that isn't given as a value.", "Within 1.5 eV of the Fermi level the density of states, per eV and atom and averaged over about 0.1 eV, is highest (0.61) at +0.05 eV. It stays above half of that from −0.83 to +0.42 eV. Within 1.5 eV of the Fermi level it is lowest (0.084) at +0.65 eV.", "The remaining notes are on the crystal's structure and ground state.", "The crystal's structure is within 0.1 Å of space group I4/mmm.", "The crystal's relaxation began in space group Pmn2_1 with 16 atoms in the primitive cell, and ended within 0.03 Å of the higher symmetry of space group Immm."]}, "run_times": {"this_property": ["Our DFT code, r²SCAN+rVV10 single point with density of states (8 atoms, 7×7×7 k-mesh, 12×12×12 k-mesh for the density of states): 36 s on 16 vCPUs (AMD EPYC)."]}}